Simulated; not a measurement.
{"film": "amorphous In–Ga–Zn oxide (In:Ga:Zn = 3:1:2)", "defect": "an oxygen vacancy", "method": "Plane-wave PAW DFT in VASP 6.6.1, with the potentials In_d, Ga_d_GW, Zn, O and H, at 450 eV, in a periodic amorphous cell of about 72 metal atoms, made self-consistent at the one k-point (¼, ¼, ¼). Each run begins with a rough one in PBEsol, which in a charged cell gives a BRMIX warning, as it starts from neutral atoms. Every run is a single point at a structure that r²SCAN relaxed in our DFT code, in a cell that a learned potential had quenched. A defect's structure is a minimum from a search about one site. It needn't be the lowest there, nor its charge the stable one. The cell has one defect for about 100 O, and a uniform background cancels any charge. Its O are matched to the perfect film's by the least movement, which also names any vacant site, and a distance from the defect is from the nearest of that site and its H. The O K edge is the absorption of X-rays by one O's 1s electron, in the dipole approximation, as the mean of three polarisations. The cell is made self-consistent, without spin, with a whole 1s electron or half of one taken from that O and from the cell, in the meta-GGA r²SCAN or LAK. With that density held, the empty levels are found at four special k-points. A line's energy is its level, plus the cost in total energy of the whole hole in the same functional, plus one constant for each method, which puts crystalline ZnO's highest peak at 537.6 eV, the median of seven published spectra, which span 1.1 eV. Lines are Gaussians, 1 eV wide at half height, and there are no vibrations or excitations of a second electron. Everything is for 528 to 548 eV. The edge is where the cross-section first reaches 0.25 Mb, the mean energy is weighted by it, and a peak is a maximum that stands out by 3% of the highest. An initial-state shift is the depth of r²SCAN's 1s level with no hole, less the mean in the perfect cell. For that, the levels of the half of the atoms that lie furthest from the defect are aligned with the perfect cell's. The O is the hydroxyl's, or at a vacancy the one within 4 Å whose level the vacancy changes most, up or down. It's compared with the O at the same site of the perfect film. A film's spectrum would be the mean over all its O. In, Ga and Zn count as bonded to O within 2.65, 2.35 and 2.5 Å, and to H within 2.45, 2.2 and 2.25, and H to O within 1.3.", "film's_making": "The film is modelled by 7 cubic, periodic and stoichiometric cells of 168 atoms, with no surface and no hydrogen of their own. A learned potential cooled each from a melt, at 10 K/ps from 1,900 to 700 K, at no pressure. 1 more of this film's cells was dropped for beginning to crystallise. r²SCAN relaxed the cells to zero pressure, though a cube keeps a shear stress of about 1 GPa, and aged them: it put a vacancy (neutral, and +2) or a proton at each O, or a hydride beside each metal atom, relaxed, undid that and relaxed again, and kept any form that was over 0.04 eV lower with no O–O or metal–metal bond. A wider search can still find lower ones. A sputtered or ALD film isn't made so, and its structure may differ.", "known_errors": "At three sites in r²SCAN with a whole hole, a 3×3×3 mesh in place of the four k-points changed the cross-section by 1% on average, and moved the edge and peaks by at most 0.1 eV, though a faint peak can come or go. No larger cell was tried, and no second code has repeated a spectrum.", "lab_check": "Six measured peaks of crystalline β-Ga₂O₃, In₂O₃ and Mg(OH)₂ were compared with our nearest ones. On the scale that we had fixed beforehand, from the highest peaks of ZnO and MgO, r²SCAN's with a whole hole were 1.0 eV off on average, or 30% of the peaks' spacing, which misses our bar of 15%. That matched different peaks of MgO, so after seeing the spectra we set the scale here on ZnO alone. On it the miss is 0.5 eV (15%) with a whole hole in either functional, which is no fresh test. Half a hole does as well on the oxides, but gives no separate first peak in the hydroxide. The heights weren't checked, and we found no measured spectrum of a film like these or of a defect.", "series": "O K edges: oxygen vacancies in amorphous In–Ga–Zn oxide (In:Ga:Zn = 3:1:2)", "cell": {"name": "cell 3, site 135", "atoms_with_no_defect": "In36 Ga12 Zn24 O96", "side_Å": 13.04, "film's_density_g/cm³": 6.19}, "charge": "0", "metals_about_the_vacant_site_in_the_perfect_film": "In2Ga", "atoms_within_4_Å_of_the_defect_or_described_below,_by_their_numbers_in_this_cell,_xyz_in_Å": "the vacant site: 0.00 0.00 0.00; Ga 45: 0.57 -1.35 0.35; In 14: 0.67 1.44 0.87; In 12: -1.57 0.98 -1.61; O 124: -0.24 2.35 -0.84; O 142: -2.49 0.56 0.33; O 135: -0.13 -2.66 -0.91; O 123: 2.43 -1.59 0.24; O 102: 0.36 -2.14 2.04; O 79: -1.89 -0.94 -2.27; O 106: 2.05 0.25 2.64; Ga 40: -1.99 -2.44 -1.17; Zn 65: -2.62 0.55 2.29; Zn 70: 0.57 -0.80 3.44; O 139: 2.30 2.79 0.24; O 131: -1.03 0.48 3.45; O 136: -0.05 3.10 2.03; Ga 36: 3.30 -0.73 1.65", "O": "atom 106", "is": "the most changed O within 4 Å", "neighbours_(and_how_many_O_each_metal_has)": "Ga at 1.87 Å (4 O), Zn at 1.98 Å (4 O), Zn at 1.99 Å (4 O), In at 2.54 Å (4 O)", "from_the_defect_Å": 3.35, "in_the_perfect_film": "Ga at 1.90 Å (4 O), Zn at 2.03 Å (4 O), Zn at 2.05 Å (4 O), In at 2.32 Å (5 O)", "moved_from_there_Å": 0.25, "initial-state_shift_in_r²SCAN_eV": 0.53, "of_which_the_change_from_the_perfect_film_eV": -0.43, "absorption_in_the_perfect_film": {"cross-section_in_Mb_at_every_0.5_eV_from_528_eV": {"r²SCAN, whole hole": "0.00 0.00 0.00 0.00 0.00 0.00 0.01 0.03 0.12 0.31 0.70 1.10 1.20 1.12 1.10 1.03 0.98 0.97 0.93 0.89 0.71 0.50 0.44 0.44 0.42 0.40 0.40 0.37 0.37 0.35 0.34 0.33 0.34 0.34 0.33 0.31 0.32 0.32 0.29 0.30 0.33", "r²SCAN, half a hole": "0.00 0.00 0.00 0.00 0.00 0.01 0.03 0.08 0.17 0.31 0.58 0.95 1.13 1.13 1.10 1.07 1.14 1.25 1.31 1.22 0.94 0.73 0.65 0.59 0.56 0.54 0.50 0.50 0.48 0.44 0.41 0.40 0.40 0.41 0.39 0.38 0.37 0.33 0.32 0.35 0.40", "LAK, whole hole": "0.00 0.00 0.00 0.00 0.00 0.00 0.01 0.04 0.15 0.40 0.80 1.11 1.13 1.08 1.05 0.96 0.94 0.94 0.89 0.84 0.67 0.48 0.42 0.42 0.39 0.39 0.39 0.36 0.36 0.35 0.34 0.33 0.33 0.33 0.31 0.30 0.31 0.30 0.28 0.29 0.33"}, "peaks_in_eV_(and_Mb)": {"r²SCAN, whole hole": "533.9 (1.21)", "r²SCAN, half a hole": "534.2 (1.14), 537.0 (1.31)", "LAK, whole hole": "533.7 (1.15)"}, "edge_eV": {"r²SCAN, whole hole": 532.38, "r²SCAN, half a hole": 532.32, "LAK, whole hole": 532.25}, "mean_energy_eV": {"r²SCAN, whole hole": 538.17, "r²SCAN, half a hole": 538.44, "LAK, whole hole": 538.11}}, "absorption_with_the_defect": {"cross-section_in_Mb_at_every_0.5_eV_from_528_eV": {"r²SCAN, whole hole": "0.00 0.00 0.00 0.00 0.00 0.01 0.03 0.13 0.31 0.48 0.57 0.64 0.80 1.04 1.16 1.13 1.14 1.12 1.02 0.77 0.56 0.50 0.47 0.40 0.39 0.40 0.39 0.39 0.37 0.35 0.34 0.33 0.33 0.36 0.36 0.35 0.33 0.30 0.30 0.33 0.38", "r²SCAN, half a hole": "0.00 0.00 0.00 0.00 0.01 0.03 0.10 0.23 0.37 0.46 0.49 0.56 0.71 0.88 1.01 1.16 1.39 1.54 1.36 1.00 0.81 0.73 0.62 0.56 0.55 0.52 0.51 0.49 0.46 0.42 0.40 0.40 0.43 0.44 0.42 0.40 0.36 0.33 0.34 0.39 0.44", "LAK, whole hole": "0.00 0.00 0.00 0.00 0.00 0.01 0.05 0.17 0.36 0.51 0.56 0.65 0.84 1.04 1.09 1.05 1.09 1.08 0.97 0.74 0.53 0.47 0.44 0.38 0.38 0.39 0.38 0.37 0.36 0.34 0.32 0.32 0.33 0.35 0.35 0.34 0.32 0.29 0.30 0.32 0.38"}, "peaks_in_eV_(and_Mb)": {"r²SCAN, whole hole": "535.0 (1.17), 544.7 (0.37)", "r²SCAN, half a hole": "536.5 (1.55), 544.3 (0.45)", "LAK, whole hole": "534.9 (1.09), 536.2 (1.10), 544.7 (0.36)"}, "edge_eV": {"r²SCAN, whole hole": 531.85, "r²SCAN, half a hole": 531.56, "LAK, whole hole": 531.72}, "mean_energy_eV": {"r²SCAN, whole hole": 538.27, "r²SCAN, half a hole": 538.5, "LAK, whole hole": 538.21}}, "change_from_the_perfect_film_eV": {"edge": {"r²SCAN, whole hole": -0.53, "r²SCAN, half a hole": -0.76, "LAK, whole hole": -0.53}, "mean energy": {"r²SCAN, whole hole": 0.1, "r²SCAN, half a hole": 0.06, "LAK, whole hole": 0.1}}, "run_times": ["r²SCAN ground state, with core levels and field gradients, in VASP, 2 runs (167 to 168 atoms): 530 to 720 s each on 16 vCPUs (Intel Xeon).", "r²SCAN single point with a core hole, and its absorption at that density, in VASP, 2 runs (167 to 168 atoms): 2,348 to 3,477 s each on 16 vCPUs (AMD EPYC, Intel Xeon).", "r²SCAN single point with half a core hole, and its absorption at that density, in VASP, 2 runs (167 to 168 atoms): 1,912 to 2,295 s each on 16 vCPUs (AMD EPYC, Intel Xeon).", "LAK single point with a core hole, and its absorption at that density, in VASP, 2 runs (167 to 168 atoms): 2,219 to 3,029 s each on 16 vCPUs (AMD EPYC).", "LAK ground state, with core levels and field gradients, in VASP, 2 runs (167 to 168 atoms): 712 to 843 s each on 16 vCPUs (Intel Xeon)."]}